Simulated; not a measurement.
{"formula": "Ga2Mo3O12", "space_group": "Pbcn", "property": "band gap under pressure", "method": {"name": "r²SCAN, from cells of slightly less and more volume with the shape and atoms relaxed, at 0 K", "program": "dft", "known_error": "In our tests of r²SCAN on nine mostly stiff crystals without moments, the gap's dE/d ln V was on average 1.0 eV from the measured one and its dE/dP 7 meV per GPa, though a soft crystal's error per GPa can be many times that."}, "notes": ["The remaining notes are on the crystal's structure and ground state.", "In a wide-gap oxide of Ti, V, Nb, Ta, Mo or W, the gap in r²SCAN is typically 0 to 15% below the measured edge of absorption, by our tests."], "caution": "Some of these results are doubtful; see the notes after them.", "values": {"gap_slope_with_pressure_meV_per_GPa": null, "gap_slope_with_log_volume_eV": null, "least_direct_gap_slope_with_log_volume_eV": null, "hydrostatic_bulk_modulus_GPa": 40.2}, "structure": {"cell": {"a": 12.714, "b": 9.2, "c": 9.273}, "sites": [["Ga", "8d", 0.1199, 0.2505, 0.0369], ["Mo", "4c", 0, 0.5231, 0.25], ["Mo", "8d", 0.1457, 0.0992, 0.3781], ["O", "8d", 0.0227, 0.1757, 0.4188], ["O", "8d", 0.0585, 0.3688, 0.884], ["O", "8d", 0.0976, 0.411, 0.1732], ["O", "8d", 0.1403, 0.0907, 0.903], ["O", "8d", 0.1755, 0.133, 0.1953], ["O", "8d", 0.2415, 0.1758, 0.4921]], "relaxed_in": "r²SCAN", "starting_structure": "a guess, made by putting other elements into another crystal's structure, and relaxing or resizing it with learned potentials"}, "ground_state": {"method": "r²SCAN", "program": "dft", "energy_above_hull_meV_per_atom": 0, "band_gap_eV": 4.21, "magnetic_order": "none"}, "notes_on_the_results": {"notes": ["With 2% less and more volume (steps of 0.02 in ln V), and the shape and atoms relaxed, the pressure changes by +0.77 and −0.84 GPa, which is a bulk modulus of 40.2 GPa. Each 1% of volume changes a by 0.53%, b by 0.18% and c by 0.29%.", "The r²SCAN gap changes by +3 meV when squeezed and by −17 meV when stretched. Those make no single slope. The squeezed side alone gives a dE/d ln V of −0.15 eV and the stretched side −0.84, and neither counts as a result.", "The least direct gap changes by −15 meV when squeezed and by −7 meV when stretched. Those make no single slope. The squeezed side alone gives a dE/d ln V of 0.77 eV and the stretched side −0.36, and neither counts as a result.", "Its elastic constants didn't settle whether the structure is mechanically stable, and these results are for it with its symmetry kept."]}, "run_times": {"this_property": ["r²SCAN relaxation in a fixed cell, 6 runs (68 atoms, 36 k-points): from 45 s (3 steps) to 1.9 min (6 steps) on 16 vCPUs, summing to 7.9 min.", "r²SCAN single point with band energies, 3 runs (68 atoms, 8 k-points, bands at 21 k-points): 29 to 33 s each on 16 vCPUs, summing to 93 s.", "Together these used 2.5 vCPU-hours."]}}